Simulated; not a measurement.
{"formula": "TaPt3Cu", "space_group": "C2/c", "property": "plasma frequency and Fermi velocity", "method": {"name": "r²SCAN", "program": "The DFT code and BoltzTraP2 26.3.1", "known_error": "In our tests on 28 metals, its plasma frequencies missed the measured ones by 13% in the median and were mostly too high, most of all in the magnets Fe and FeSn, at 1.7 and 2.6 times the measured."}, "notes": ["BoltzTraP2 interpolated the bands from 1086 irreducible k-points. The sums over the Fermi surface are at 300 K, without spin–orbit coupling. The plasma frequency is Drude's, unscreened. All electrons are taken to have one mean free path λ, which isn't calculated. Correlations that make electrons heavier are left out."], "values": {"plasma_frequency_eV": 3.54, "rms_fermi_velocity_1e5_m_per_s": 3.98, "resistivity_times_mean_free_path_1e-16_ohm_m2": 16.9, "lowest_plasma_frequency_eV": 2.76, "highest_plasma_frequency_eV": 3.94, "resistivity_times_mean_free_path_along_best_axis_1e-16_ohm_m2": 13.8, "resistivity_times_mean_free_path_along_worst_axis_1e-16_ohm_m2": 24.7}, "structure": {"cell": {"a": 4.729, "b": 14.115, "c": 4.71, "beta": 107.69}, "sites": [["Ta", "4e", 0, 0.1473, 0.25], ["Pt", "4e", 0, 0.556, 0.25], ["Pt", "4e", 0, 0.7496, 0.25], ["Pt", "4e", 0, 0.9457, 0.25], ["Cu", "4e", 0, 0.3524, 0.25]], "relaxed_in": "r²SCAN", "starting_structure": "a calculated one from the Alexandria database"}, "ground_state": {"method": "r²SCAN", "program": "dft", "energy_above_hull_meV_per_atom": 63, "magnetic_order": "none"}, "notes_on_the_results": {"notes": ["The plasma frequency is 3.94 eV along [10−1], 3.81 along [101] and 2.76 along b, with a root mean square of 3.54. On their own k-mesh, these sums have 0.45 states per eV and atom at the Fermi level.", "The resistivity times λ is 13.8 × 10⁻¹⁶ Ω m² at 9° from c, 15.5 at 9° from the normal to the bc plane and 24.7 along b, with a harmonic mean of 16.9."]}, "run_times": {"this_property": ["r²SCAN single point with band energies, 6 runs (10 atoms, 336 k-points): from 14 s (bands at 154 k-points) to 36 s (bands at 543 k-points) on 16 vCPUs, summing to 2.1 min.", "BoltzTraP2, band interpolation and Boltzmann transport, 3 runs (10 atoms, 6 bands): from 4 s (154 irreducible k-points) to 9 s (1,086 irreducible k-points) on 4 vCPUs (AMD EPYC), summing to 17 s.", "Together these used 34 vCPU-minutes."]}}